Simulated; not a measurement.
{"formula": "YBO3", "space_group": "C2/c", "property": "refractive index and optical absorption", "method": {"name": "r²SCAN by independent particles, moved to HSE06's gap, without excitons, local fields, phonons or spin–orbit coupling", "program": "dft", "known_error": "In our tests on 54 crystals with direct gaps over 1.2 eV, it missed the refractive index measured below the gap by 3% on average, while Abbe numbers were about a quarter too high, and absorption near the edge was often only half the measured."}, "notes": ["The onsets share the error of HSE06's gap. In our tests on 19 crystals other than halides to which it gave over 6 eV, HSE06 missed the measured gap, mostly an edge of absorption, by 0.65 eV on average, and was usually too narrow.", "Coordinates of k are in the reciprocal axes of the conventional cell.", "The remaining notes are on the crystal's structure and ground state.", "The gap in r²SCAN is typically 20 to 30% too narrow, by our tests."], "structure": {"cell": {"a": 11.325, "b": 6.55, "c": 9.562, "beta": 112.83}, "sites": [["Y", "4c", 0.25, 0.25, 0], ["Y", "8f", 0.0856, 0.2438, 0.4993], ["B", "4e", 0, 0.8235, 0.25], ["B", "8f", 0.1197, 0.4626, 0.2468], ["O", "4e", 0, 0.3662, 0.25], ["O", "8f", 0.0482, 0.0667, 0.8915], ["O", "8f", 0.1078, 0.309, 0.748], ["O", "8f", 0.1256, 0.4083, 0.1029], ["O", "8f", 0.2222, 0.4075, 0.388]], "relaxed_in": "r²SCAN", "starting_structure": "a calculated one from the Open Quantum Materials Database"}, "values": {"refractive_index_at_long_wavelengths": 1.78, "electronic_permittivity": 3.17, "refractive_index_at_589_nm": 1.8, "refractive_index_at_589_nm_by_polarisation": {"along b": 1.8, "at 7° from a": 1.8, "nearly perpendicular to the ab plane": 1.81}, "birefringence_at_long_wavelengths": 0.01, "birefringence_at_589_nm": 0.01, "abbe_number": 66, "onset_of_direct_absorption_at_1_per_μm_eV": 7.35, "onset_above_band_gap_eV": 0.17, "onset_of_direct_absorption_at_10_per_μm_eV": 7.69, "direct_absorption_at_589_nm_per_μm": 0, "efficiency_of_an_ideal_solar_cell_0.5_μm_thick_by_direct_absorption_percent": 0.0}, "ground_state": {"method": "r²SCAN", "program": "dft", "energy_above_hull_meV_per_atom": 0, "magnetic_order": "none"}, "notes_on_the_results": {"notes": ["Every transition is moved up by 1.21 eV, which makes the least direct gap 7.20 eV, as in HSE06. That is also its band gap, to within 0.02 eV.", "The transition across r²SCAN's least direct gap, at the zone-boundary point k = (1, 0, 0), is weak: its Kane energy 2|p|²/m is 0.24 eV, as a mean over polarisations. The first transition at that point whose mean Kane energy is 1 eV or more lies 1.29 eV higher.", "Some polarisation reaches 1 per μm at 7.23 eV, and at 7.52 eV all of them do, a spread of 0.29 eV. The first polarisation lies perpendicular to the ab plane and the last along b, 90° apart.", "Up to 14 eV, the mean ε₂, smoothed by 0.1 eV, has a peak of 5.2 at 10.0 eV."]}, "run_times": {"this_property": ["HSE06 single point with band energies (30 atoms, 18 k-points, bands at 5 k-points): 23 s on 16 vCPUs (AMD EPYC).", "r²SCAN single point with independent-particle optics, 2 runs (30 atoms, 63 k-points): 13 s (1 k-point for the optics, 85 empty bands) and 4.1 min (112 empty bands, k·p interpolation between the k-points) on 16 vCPUs (AMD EPYC).", "Together these used 75 vCPU-minutes."]}}